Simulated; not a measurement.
{"formula": "BiPtS", "space_group": "P2_13", "property": "electric field gradients and quadrupole couplings", "method": {"name": "r²SCAN", "program": "dft", "known_error": "In our tests on 74 crystals, 83 quadrupole couplings of various elements lay typically 10% from the measured ones, and within 25% four times in five, though small ones can be far off."}, "notes": ["The gradients are for atoms at rest. Vzz is the tensor's principal value of largest size. A coupling is the size of eQVzz/h, for the isotope's tabulated quadrupole moment Q (Stone, IAEA, INDC(NDS)-0833, 2021, and for Bi arXiv:2503.19488). The gradients are calculated with harder PAW data than usual, which can change the gradients at elements other than Bi by about a tenth.", "Spin–orbit coupling is left out, which can move the gradients at and beside Bi and Pt. In our tests it moved some heavy elements' by next to nothing, and Bi's in Bi₂Se₃ by over half."], "caution": "Some of these results are doubtful; see the notes after them.", "values": {"sites": {"Bi": {"Vzz_1e21_V_per_m2": 77.0, "asymmetry": 0.0, "Vzz_axis": "along ⟨111⟩ (towards a neighbouring S)", "isotope": "209Bi", "quadrupole_coupling_size_MHz": 786, "highest_NQR_line_MHz": 131}, "Pt": {"Vzz_1e21_V_per_m2": null}, "S": {"Vzz_1e21_V_per_m2": -1.03, "asymmetry": 0.0, "isotope": "33S", "quadrupole_coupling_size_MHz": 1.73, "highest_NQR_line_MHz": 0.864}}}, "structure": {"cell": {"a": 6.353}, "sites": [["Bi", "4a", 0.3722, 0.3722, 0.3722], ["Pt", "4a", 0.0184, 0.0184, 0.0184], ["S", "4a", 0.6146, 0.6146, 0.6146]], "relaxed_in": "r²SCAN", "starting_structure": "a calculated one, made by putting other elements into a structure from the Materials Project or the Crystallography Open Database and relaxing it with the learned potential PET-OMat"}, "ground_state": {"method": "r²SCAN", "program": "dft", "energy_above_hull_meV_per_atom": 57, "magnetic_order": "none"}, "notes_on_the_results": {"notes": ["In 10²¹ V/m², Vzz comes out as +3.45 (asymmetry 0.00) at Pt. That isn't given as a value, since it's what is left of large parts that cancel, on which our codes have disagreed.", "Among the atoms of Bi, Vzz lies along 4 different directions.", "By Löwdin's projections, Bi's p orbital along the axis of Vzz holds 0.71 electrons, and the two across it 1.05 each on average. These counts move charge from anions to cations, so they compare only between sites with like neighbours, and to about 0.03 electron. In our tests such counts followed large changes of a gradient, but not always those of about 10%.", "At S, a coarser mesh of k-points may change the gradient by up to a quarter, or by 0.04 × 10²¹ V/m² where it is small."]}, "run_times": {"this_property": ["r²SCAN single point with electric field gradients, 2 runs (12 atoms, 800 eV cutoff): 61 s (432 k-points) and 81 s (686 k-points) on 4 vCPUs (AMD EPYC).", "r²SCAN single point (12 atoms, 432 k-points): 27 s on 4 vCPUs (AMD EPYC).", "Together these used 11 vCPU-minutes."]}}